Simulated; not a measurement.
{"material": "AlN with Mg on 16.7% of the cation sites and Hf on 16.7% of the cation sites, stress-free", "series": ["AlN with 8 Mg on cation sites and 8 X on cation sites, in a cell of 48 formula units, stress-free: the element X changes", "AlN with n Mg on cation sites and n Hf on cation sites, in a cell of 48 formula units, stress-free: the number n changes", "AlN with 8 X on cation sites and 8 Hf on cation sites, in a cell of 48 formula units, stress-free: the element X changes"], "method": "Plane-wave PAW DFT in our DFT code, with static nuclei, in a neutral periodic cell of 48 formula units, Al32Mg8Hf8N48. Structures were searched with the learned potential PET-MAD, which also proposed the steps, and relaxed on r²SCAN+rVV10's forces at the k-point (¼, ¼, ¼). Values in r²SCAN, PBEsol and LDA are each relaxed again in that functional, on its own lattice, and HSE06's are single points on the r²SCAN+rVV10 structures. Energies, gaps and charges are taken on four k-points that include Γ, after a search for lower electronic states, which also tries spin in the main method, and in the others if the gap is narrow. A gap is between the last filled and the first empty level there, a defect's included. The smooth cutoff is centred at 570 eV, or 510 eV in HSE06. The cell's size and c/a are free, and it keeps its hexagonal or cubic shape. The cations are in one fixed quasi-random arrangement. Coordinations are Hoppe's effective ones, with their weighted bond lengths. The layered structure is the wurtzite's own cell, relaxed with each column's mean buckling held at zero, so it needn't be a minimum. Rock salt and zinc blende have a quasi-random arrangement of their own. Two cells' levels are lined up by the mean electrostatic potential at their N atoms. There is no vibrational, surface or interface energy.", "known_errors": ["The checks against measurements give mean differences, for r²SCAN+rVV10 unless another method is named. Our marks were set beforehand. A value's is in brackets, and changes between compositions or stresses have to be within 50% of their size, with 80% going the right way.", "The lattice constant a, against AlScN and GaScN films: 0.8% off on 13 values (mark 1%); the changes are 31% off; 9 of 9 go the right way. This met our marks.", "The ratio c/a, against AlScN, AlBN, GaScN and ZnMgO films: 0.9% off on 20 values (mark 1.5%); the changes are 33% off; 12 of 12 go the right way. This met our marks.", "The HSE06 gap, against AlScN, AlBN, AlYN and ZnMgO films: 12% off on 13 values (mark 10%); the changes are 39% off; 7 of 8 go the right way. This missed our marks.", "The dopant's share past which rock salt is lower than wurtzite, against where it first appears in films: 33% off on 4 values (mark 25%). This missed our marks. It's 49% against 35 to 40% in AlScN, 37% against 58% in ZnMgO, and 19% against 30% in AlCrN.", "Other dopants weren't checked, nor the effects of vacancies or strain.", "VASP's r²SCAN+rVV10 differs by 1% on 7 energies (of 339 meV per formula unit on average).", "In undoped crystals, on 33 energies (of 350 meV per formula unit on average), the differences from the RPA are 3% for r²SCAN+rVV10, 5% for r²SCAN, 9% for PBEsol, 6% for LDA and 4% for HSE06.", "A doped cell's stress-free phases are searched twice, the second time harder. So a lower form may remain.", "Another quasi-random arrangement of the dopants changed 36 energies between phases by 5% on average, and 27 meV per formula unit at most."], "energy_over_the_wurtzite_phase_meV_per_formula_unit": {"layered hexagonal (held flat)": {"r²SCAN+rVV10": 91.7, "r²SCAN": 102.3, "PBEsol": 62.8, "LDA": 55.6, "HSE06": 91.8, "methods_agree_on_the_sign": "yes"}, "rock salt": {"r²SCAN+rVV10": 116.0, "r²SCAN": 161.0, "PBEsol": 45.9, "LDA": 27.7, "HSE06": 121.4, "methods_agree_on_the_sign": "yes"}, "zinc blende": {"r²SCAN+rVV10": 58.7, "r²SCAN": 57.9, "PBEsol": 53.9, "LDA": 55.6, "HSE06": 63.6, "methods_agree_on_the_sign": "yes"}}, "lowest_of_these": {"r²SCAN+rVV10": "wurtzite", "r²SCAN": "wurtzite", "PBEsol": "wurtzite", "LDA": "wurtzite", "HSE06": "wurtzite"}, "changes": {"from": "AlN, stress-free", "the layered hexagonal (held flat) phase's energy over the wurtzite phase's, in meV per formula unit": {"r²SCAN+rVV10": -125.7, "r²SCAN": -125.1, "PBEsol": -121.9, "LDA": -125.6, "HSE06": -124.1, "methods_agree_on_the_sign": "yes"}, "the rock salt phase's energy over the wurtzite phase's, in meV per formula unit": {"r²SCAN+rVV10": -184.9, "r²SCAN": -181.2, "PBEsol": -162.8, "LDA": -166.3, "HSE06": -169.0, "methods_agree_on_the_sign": "yes"}, "the zinc blende phase's energy over the wurtzite phase's, in meV per formula unit": {"r²SCAN+rVV10": 10.8, "r²SCAN": 9.6, "PBEsol": 9.4, "LDA": 10.5, "HSE06": 11.3, "methods_agree_on_the_sign": "yes"}, "the wurtzite phase's gap, in eV": {"r²SCAN+rVV10": -2.23, "r²SCAN": -2.22, "PBEsol": -1.85, "LDA": -2.2, "HSE06": -2.16, "methods_agree_on_the_sign": "yes"}, "the wurtzite phase's last filled and first empty levels, in eV": {"HSE06": [0.88, -1.28]}}, "phases": {"wurtzite": {"search": "PET-MAD relaxed 51 starts, of which 51 kept this phase, and r²SCAN+rVV10 refined 2.", "r²SCAN+rVV10": {"a_A": 3.236, "c_A": 5.032, "c_over_a": 1.555, "mean_u": 0.3898, "least_and_most_buckling_of_a_column_A": [0.35, 0.66], "volume_per_cation_site_A3": 22.82, "by_element": {"Al": {"coordination": 3.9, "bond_A": 1.902, "bader_charge_e": 2.49}, "Mg": {"coordination": 3.9, "bond_A": 2.06, "bader_charge_e": 1.7}, "Hf": {"coordination": 4.0, "bond_A": 2.042, "bader_charge_e": 2.32}, "N": {"coordination": 3.8, "bond_A": 1.94, "bader_charge_e": -2.33}}}, "r²SCAN": {"a_A": 3.239, "c_A": 5.046}, "PBEsol": {"a_A": 3.244, "c_A": 5.033}, "LDA": {"a_A": 3.219, "c_A": 4.985}, "gap_eV": {"r²SCAN+rVV10": 2.66, "r²SCAN": 2.68, "PBEsol": 2.26, "LDA": 2.22, "HSE06": 3.47}}, "layered hexagonal (held flat)": {"r²SCAN+rVV10": {"a_A": 3.411, "c_A": 4.278, "c_over_a": 1.254, "mean_u": 0.5, "least_and_most_buckling_of_a_column_A": [0.0, 0.0], "volume_per_cation_site_A3": 21.56, "by_element": {"Al": {"coordination": 4.5, "bond_A": 1.965, "bader_charge_e": 2.51}, "Mg": {"coordination": 4.8, "bond_A": 2.099, "bader_charge_e": 1.71}, "Hf": {"coordination": 4.8, "bond_A": 2.083, "bader_charge_e": 2.34}, "N": {"coordination": 4.5, "bond_A": 2.003, "bader_charge_e": -2.35}}}, "r²SCAN": {"a_A": 3.416, "c_A": 4.286}, "PBEsol": {"a_A": 3.422, "c_A": 4.275}, "LDA": {"a_A": 3.395, "c_A": 4.235}, "gap_eV": {"r²SCAN+rVV10": 1.55, "r²SCAN": 1.58, "PBEsol": 1.2, "LDA": 1.13, "HSE06": 2.29}, "last_filled_and_first_empty_levels'_shifts_from_the_wurtzite_phase_eV": {"HSE06": [0.58, -0.59]}}, "rock salt": {"search": "PET-MAD relaxed 51 starts, of which 51 kept this phase, and r²SCAN+rVV10 refined 2.", "r²SCAN+rVV10": {"a_A": 4.195, "volume_per_cation_site_A3": 18.45, "by_element": {"Al": {"coordination": 5.8, "bond_A": 2.058, "bader_charge_e": 2.53}, "Hf": {"coordination": 5.9, "bond_A": 2.145, "bader_charge_e": 2.39}, "Mg": {"coordination": 5.8, "bond_A": 2.145, "bader_charge_e": 1.71}, "N": {"coordination": 5.8, "bond_A": 2.085, "bader_charge_e": -2.37}}}, "r²SCAN": {"a_A": 4.201}, "PBEsol": {"a_A": 4.2}, "LDA": {"a_A": 4.165}, "gap_eV": {"r²SCAN+rVV10": 2.24, "r²SCAN": 2.28, "PBEsol": 1.76, "LDA": 1.7, "HSE06": 2.96}, "last_filled_and_first_empty_levels'_shifts_from_the_wurtzite_phase_eV": {"HSE06": [0.15, -0.37]}}, "zinc blende": {"search": "PET-MAD relaxed 51 starts, of which 51 kept this phase, and r²SCAN+rVV10 refined 2.", "r²SCAN+rVV10": {"a_A": 4.512, "volume_per_cation_site_A3": 22.97, "by_element": {"Al": {"coordination": 3.9, "bond_A": 1.904, "bader_charge_e": 2.48}, "Hf": {"coordination": 4.0, "bond_A": 2.037, "bader_charge_e": 2.29}, "Mg": {"coordination": 4.0, "bond_A": 2.067, "bader_charge_e": 1.69}, "N": {"coordination": 3.8, "bond_A": 1.943, "bader_charge_e": -2.32}}}, "r²SCAN": {"a_A": 4.519}, "PBEsol": {"a_A": 4.52}, "LDA": {"a_A": 4.483}, "gap_eV": {"r²SCAN+rVV10": 2.54, "r²SCAN": 2.58, "PBEsol": 2.11, "LDA": 2.11, "HSE06": 3.25}, "last_filled_and_first_empty_levels'_shifts_from_the_wurtzite_phase_eV": {"HSE06": [-0.38, -0.6]}}}, "r²SCAN+rVV10_structure_of_the_wurtzite_phase": {"cell_A": [[9.708, 0.0, 0.0], [0.0, 11.209, 0.0], [0.0, 0.0, 10.064]], "fractional_positions": {"Al": "0.9939 0.0088 0.9986; 0.1667 0.2414 0.0019; 0.0024 0.1608 0.2505; 0.9936 0.0061 0.5028; 0.1600 0.2493 0.5036; 0.9987 0.1692 0.7501; 0.1673 0.4092 0.7482; 0.9955 0.6736 0.2582; 0.1616 0.9299 0.2521; 0.9953 0.4965 0.5153; 0.9885 0.6683 0.7474; 0.1649 0.9312 0.7518; 0.3293 0.1661 0.2569; 0.5044 0.4041 0.2542; 0.5064 0.2447 0.5074; 0.3375 0.4935 0.0056; 0.5057 0.7533 0.9917; 0.5046 0.9273 0.2575; 0.5123 0.7572 0.5090; 0.4996 0.9143 0.7492; 0.8323 0.2398 0.9947; 0.6676 0.1573 0.2561; 0.6698 0.9975 0.5027; 0.8328 0.2435 0.5066; 0.6697 0.1612 0.7449; 0.8266 0.4107 0.7480; 0.6593 0.4996 0.9919; 0.8347 0.9244 0.2551; 0.6726 0.5001 0.5117; 0.8302 0.7559 0.5064; 0.6701 0.6683 0.7538; 0.8358 0.9225 0.7522", "Mg": "0.1653 0.4066 0.2482; 0.3388 0.0005 0.0006; 0.3383 0.0050 0.4932; 0.3318 0.1609 0.7393; 0.5034 0.4148 0.7447; 0.3418 0.6660 0.7579; 0.6689 0.9942 0.9959; 0.8263 0.7616 0.9948", "Hf": "0.9978 0.4952 0.9850; 0.1573 0.7617 0.9840; 0.1655 0.7586 0.5109; 0.5015 0.2475 0.9915; 0.3340 0.6710 0.2289; 0.3333 0.4926 0.4939; 0.8354 0.4088 0.2509; 0.6708 0.6694 0.2443", "N": "0.9970 0.0023 0.1915; 0.1628 0.2352 0.1895; 0.9955 0.1679 0.4402; 0.1486 0.4154 0.4510; 0.9989 0.0067 0.6895; 0.1509 0.2539 0.6889; 0.9993 0.1730 0.9409; 0.1790 0.4099 0.9442; 0.9960 0.5142 0.1895; 0.1510 0.7607 0.1968; 0.9920 0.6613 0.4504; 0.1478 0.9224 0.4382; 0.9962 0.4986 0.7082; 0.1531 0.7568 0.7147; 0.9910 0.6651 0.9328; 0.1545 0.9332 0.9395; 0.3340 0.0001 0.2153; 0.5041 0.2434 0.2011; 0.3322 0.1892 0.4437; 0.5202 0.4114 0.4432; 0.3327 0.9820 0.6934; 0.5146 0.2424 0.6907; 0.3256 0.1723 0.9451; 0.4975 0.4250 0.9498; 0.3471 0.4911 0.2013; 0.5056 0.7660 0.1860; 0.3446 0.6750 0.4394; 0.5174 0.9099 0.4415; 0.3201 0.4958 0.6894; 0.5149 0.7498 0.6917; 0.3368 0.6616 0.9779; 0.5001 0.9041 0.9339; 0.6695 0.9995 0.2042; 0.8335 0.2366 0.1881; 0.6712 0.1643 0.4443; 0.8341 0.4144 0.4543; 0.6700 0.9979 0.6909; 0.8339 0.2489 0.6929; 0.6771 0.1671 0.9322; 0.8179 0.4069 0.9442; 0.6607 0.4906 0.1871; 0.8425 0.7596 0.2047; 0.6710 0.6639 0.4479; 0.8360 0.9173 0.4463; 0.6810 0.5078 0.6947; 0.8323 0.7537 0.6941; 0.6588 0.6595 0.9471; 0.8480 0.9263 0.9340"}}, "run_times": ["one phase's search with PET-MAD, and its r²SCAN+rVV10 relaxations in our DFT code, 6 runs (96 atoms): 141 to 272 s each on 8 vCPUs (AMD EPYC).", "one route's r²SCAN+rVV10 relaxations and elastic bands in our DFT code, with starts and steps from PET-MAD (96 atoms): 923 s on 8 vCPUs (AMD EPYC).", "r²SCAN+rVV10 single points in our DFT code, with a search for lower electronic states and Bader charges (96 atoms): 330 s on 16 vCPUs (AMD EPYC).", "the phases, bands and saddle relaxed again in r²SCAN, in our DFT code, with steps from PET-MAD (96 atoms): 399 s on 8 vCPUs (AMD EPYC).", "r²SCAN single points in our DFT code, with a search for lower electronic states (96 atoms): 230 s on 16 vCPUs (AMD EPYC).", "the phases, bands and saddle relaxed again in PBEsol, in our DFT code, with steps from PET-MAD (96 atoms): 462 s on 8 vCPUs (AMD EPYC).", "PBEsol single points in our DFT code, with a search for lower electronic states (96 atoms): 52 s on 16 vCPUs (AMD EPYC).", "the phases, bands and saddle relaxed again in LDA, in our DFT code, with steps from PET-MAD (96 atoms): 418 s on 8 vCPUs (AMD EPYC).", "LDA single points in our DFT code, with a search for lower electronic states (96 atoms): 50 s on 16 vCPUs (AMD EPYC).", "HSE06 single points in our DFT code, with a search for lower electronic states (96 atoms): 37 s on one H200."]}